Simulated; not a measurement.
{"material": "GeSe on TiNBr", "family": "stacked monolayers of unlike semiconductors", "design": {"first": "TiNBr", "second": "GeSe"}, "what": "The band offsets of one monolayer on another. The barrier for an electron is the second sheet's conduction edge less the first's, and for a hole the first's valence edge less the second's. Where a sheet's two faces are of different elements, the one named last faces the other sheet. A polar sheet's free structure may be given either way up. No sheet's stability was tested. Structures are Cartesian, in Å.", "method": "Each free sheet is relaxed in r²SCAN+rVV10 within its structure type, after a rough relaxation in PBEsol. Its band edges against the vacuum are HSE06's, with r²SCAN's shift by spin–orbit coupling. A slightly strained common cell, relaxed in r²SCAN+rVV10, adds the dipole that joining makes. It stands for a twisted or incommensurate stack, on which the spacing and binding depend. The sheets' mixing of states and screening of each other are left out, as are excitons, and an alloy is one ordered cell. All is in VASP, without spin polarisation.", "check_against_measurements": {"summary": "No barrier for electrons was scored against a measurement in this family. Five between dichalcogenides of Mo, W or Pt were missed by 0.07 eV on average (Baranowski 2017, Li 2021, Catanzaro 2023, Zhao 2024, Zhang 2025). The one that was found for another sheet, from MoS₂ into BN, is converted from two measurements for holes that disagree (Xing 2020, Huberich 2026), and the calculation is 1.3 eV under their mean. The barrier for holes failed its check, mostly through doubtful measurements that it missed by up to 2.8 eV, as from WSe₂ into SnS₂ (Zribi 2019). It was 0.4 to 0.5 eV too small into BN from three dichalcogenides (Ulstrup 2019, Sushko 2020, Magorrian 2022), and 0.4 too large from MoSe₂ into PbI₂ (Xiao 2020). From WS₂ into GaS it is 0.97 eV, against 0.58 for stoichiometric GaS and 0.92 for a sulphur-poor film (Lu 2021). The least change below is a guess from those misses. No binding energy was checked.", "properties": {"barrier for electrons": {"bar": "unchecked", "least_change_taken_as_resolved": "0.6 eV"}}, "failed": {"barrier for holes": "an error in a change of 1.12 eV, against a bar of 0.35 and 1.07 for predicting no change, mostly through three doubtful measurements among nine"}}, "caution": "Some of these results are doubtful; see the notes after them.", "first": {"name": "TiNBr", "formula": "TiNBr", "structure_type": "rectangular, like FeOCl", "edges_against_the_facing_vacuum_eV": {"r2SCAN": {"valence": -6.545, "conduction": -5.611}, "HSE06": {"valence": -6.939, "conduction": -5.342}, "HSE06_with_spin_orbit_shift": {"valence": -6.931, "conduction": -5.334}}, "edges_in_this_cell's_zone": ["Γ", "Γ"], "gap_eV": 1.597, "least_direct_gap_eV": 1.597, "vacuum_rise_from_far_to_facing_side_eV": -0.0, "before_relaxing": {"symbols": ["Ti", "Ti", "N", "Br", "N", "Br"], "cell": [[3.349, 0.0, 0.0], [0.0, 3.927, 0.0], [0.0, 0.0, 19.49912]], "positions": [[0.0, 0.0, 10.41612], [1.6745, 1.9635, 9.083], [0.0, 1.9635, 10.16616], [1.6745, 0.0, 12.49912], [1.6745, 0.0, 9.33296], [0.0, 1.9635, 7.0]]}, "relaxed": {"symbols": ["Ti", "Ti", "N", "Br", "N", "Br"], "cell": [[3.354744, 0.0, 0.0], [0.0, 3.920715, 0.0], [0.0, 0.0, 19.479949]], "positions": [[0.0, 0.0, 10.496397], [1.677372, 1.960358, 8.983553], [0.0, 1.960358, 10.085304], [1.677372, 0.0, 12.479949], [1.677372, 0.0, 9.394645], [0.0, 1.960358, 7.0]]}}, "second": {"name": "GeSe", "formula": "GeSe", "structure_type": "puckered, like black phosphorus", "edges_against_the_facing_vacuum_eV": {"r2SCAN": {"valence": -4.908, "conduction": -3.314}, "HSE06": {"valence": -5.065, "conduction": -3.193}, "HSE06_with_spin_orbit_shift": {"valence": -5.048, "conduction": -3.229}}, "edges_in_this_cell's_zone": ["0.55 Å⁻¹ from Γ", "0.65 Å⁻¹ from Γ"], "gap_eV": 1.819, "least_direct_gap_eV": 2.076, "vacuum_rise_from_far_to_facing_side_eV": -0.0, "before_relaxing": {"symbols": ["Ge", "Se", "Ge", "Se"], "cell": [[3.96, 0.0, 0.0], [0.0, 4.368, 0.0], [0.0, 0.0, 16.544]], "positions": [[0.0, 0.17472, 9.544], [1.98, 2.00928, 9.544], [1.98, 2.35872, 7.0], [0.0, -0.17472, 7.0]]}, "relaxed": {"symbols": ["Ge", "Se", "Ge", "Se"], "cell": [[3.786147, 0.0, 0.0], [0.0, 4.580577, 0.0], [0.0, 0.0, 16.58345]], "positions": [[0.0, 0.279277, 9.58345], [1.893074, 2.011011, 9.462981], [1.893074, 2.569566, 7.0], [0.0, 4.3013, 7.120468]]}}, "alignment": "type II or III, which this method doesn't settle. In the free sheets the conduction edge of TiNBr is 0.29 eV below the valence edge of GeSe, and with the dipole it is 0.31 eV above", "barriers_from_first_into_second_eV": {"electron": 1.51, "hole": -1.288}, "stack": {"principal_strains": [[0.0078, -0.013], [0.0135, -0.0076]], "spacing_A": 3.378, "rigid_binding_meV_per_A2": 14.94, "rise_of_second_sheet_by_the_dipole_eV": -0.595, "before_relaxing": {"symbols": ["Ti", "Ti", "N", "Br", "N", "Br", "Ti", "Ti", "N", "Br", "N", "Br", "Ti", "Ti", "N", "Br", "N", "Br", "Ti", "Ti", "N", "Br", "N", "Br", "Ti", "Ti", "N", "Br", "N", "Br", "Ti", "Ti", "N", "Br", "N", "Br", "Ti", "Ti", "N", "Br", "N", "Br", "Ti", "Ti", "N", "Br", "N", "Br", "Ge", "Se", "Ge", "Se", "Ge", "Se", "Ge", "Se", "Ge", "Se", "Ge", "Se", "Ge", "Se", "Ge", "Se", "Ge", "Se", "Ge", "Se", "Ge", "Se", "Ge", "Se"], "cell": [[7.672316, 0.0, 0.0], [-0.071607, 13.641668, 0.0], [0.0, 0.0, 25.798399]], "positions": [[4.732541, 11.936459, 10.496397], [4.266448, 9.378646, 8.983553], [5.700532, 10.23125, 10.085304], [3.298457, 11.083855, 12.479949], [3.298457, 11.083855, 9.394645], [5.700532, 10.23125, 7.0], [6.668522, 8.526042, 10.496397], [6.202429, 5.968229, 8.983553], [-0.035803, 6.820833, 10.085304], [5.234438, 7.673438, 12.479949], [5.234438, 7.673438, 9.394645], [-0.035803, 6.820833, 7.0], [1.864374, 10.231251, 10.496397], [1.39828, 7.673438, 8.983553], [2.832364, 8.526042, 10.085304], [0.43029, 9.378647, 12.479949], [0.43029, 9.378647, 9.394645], [2.832364, 8.526042, 7.0], [3.800354, 6.820834, 10.496397], [3.334261, 4.263021, 8.983553], [4.768345, 5.115625, 10.085304], [2.366271, 5.96823, 12.479949], [2.366271, 5.96823, 9.394645], [4.768345, 5.115625, 7.0], [5.736335, 3.410417, 10.496397], [5.270242, 0.852604, 8.983553], [6.704326, 1.705208, 10.085304], [4.302251, 2.557813, 12.479949], [4.302251, 2.557813, 9.394645], [6.704326, 1.705208, 7.0], [0.932187, 5.115625, 10.496397], [0.466094, 2.557812, 8.983553], [1.900177, 3.410417, 10.085304], [7.170419, 4.263021, 12.479949], [7.170419, 4.263021, 9.394645], [1.900177, 3.410417, 7.0], [2.868168, 1.705208, 10.496397], [2.330467, 12.789063, 8.983553], [3.836158, -0.0, 10.085304], [1.434084, 0.852604, 12.479949], [1.434084, 0.852604, 9.394645], [3.836158, -0.0, 7.0], [0.0, 0.0, 10.496397], [7.134616, 11.083855, 8.983553], [0.896383, 11.936459, 10.085304], [6.166625, 12.789064, 12.479949], [6.166625, 12.789064, 9.394645], [0.896383, 11.936459, 7.0], [0.308545, 0.447243, 16.214949], [2.2176, 2.166367, 16.335418], [2.21469, 2.720855, 18.798399], [0.287586, 4.439979, 18.677931], [0.284676, 4.994466, 16.214949], [2.193731, 6.71359, 16.335418], [2.190821, 7.268078, 18.798399], [0.263717, 8.987202, 18.677931], [0.260806, 9.541689, 16.214949], [2.169862, 11.260813, 16.335418], [2.166951, 11.8153, 18.798399], [0.239848, 13.534424, 18.677931], [4.144703, 0.447243, 16.214949], [6.053758, 2.166367, 16.335418], [6.050848, 2.720855, 18.798399], [4.123744, 4.439979, 18.677931], [4.120834, 4.994466, 16.214949], [6.029889, 6.71359, 16.335418], [6.026979, 7.268078, 18.798399], [4.099875, 8.987202, 18.677931], [4.096965, 9.541689, 16.214949], [6.00602, 11.260813, 16.335418], [6.00311, 11.8153, 18.798399], [4.076006, 13.534424, 18.677931]]}, "relaxed": {"symbols": ["Ti", "Ti", "N", "Br", "N", "Br", "Ti", "Ti", "N", "Br", "N", "Br", "Ti", "Ti", "N", "Br", "N", "Br", "Ti", "Ti", "N", "Br", "N", "Br", "Ti", "Ti", "N", "Br", "N", "Br", "Ti", "Ti", "N", "Br", "N", "Br", "Ti", "Ti", "N", "Br", "N", "Br", "Ti", "Ti", "N", "Br", "N", "Br", "Ge", "Se", "Ge", "Se", "Ge", "Se", "Ge", "Se", "Ge", "Se", "Ge", "Se", "Ge", "Se", "Ge", "Se", "Ge", "Se", "Ge", "Se", "Ge", "Se", "Ge", "Se"], "cell": [[7.672316, 0.0, 0.0], [-0.071607, 13.641668, 0.0], [0.0, 0.0, 25.465338]], "positions": [[4.735889, 11.93724, 10.498235], [4.266988, 9.37991, 8.985867], [5.701591, 10.230723, 10.09805], [3.307482, 11.086037, 12.493194], [3.300839, 11.084599, 9.392636], [5.701554, 10.230871, 7.0], [6.665816, 8.523415, 10.494202], [6.20339, 5.965367, 8.986955], [7.636533, 6.819551, 10.099076], [5.229357, 7.678342, 12.49138], [5.235006, 7.672536, 9.390835], [-0.035097, 6.81998, 7.000602], [1.867673, 10.232211, 10.493758], [1.398792, 7.672802, 8.987903], [2.833774, 8.525784, 10.097319], [0.437059, 9.376966, 12.48862], [0.431501, 9.378291, 9.39345], [2.832664, 8.525388, 7.000165], [3.802807, 6.820978, 10.49533], [3.334161, 4.262583, 8.987466], [4.768693, 5.114963, 10.098363], [2.36636, 5.958216, 12.489605], [2.366077, 5.967158, 9.392932], [4.768829, 5.114615, 7.000246], [5.735885, 3.408673, 10.498226], [5.271072, 0.852224, 8.987845], [6.704585, 1.704054, 10.099816], [4.297474, 2.558161, 12.50015], [4.302369, 2.556866, 9.394136], [6.705272, 1.7043, 7.000949], [0.932531, 5.113826, 10.496303], [0.46718, 2.555302, 8.988702], [1.900697, 3.409617, 10.099119], [7.163347, 4.257548, 12.495072], [7.16985, 4.260961, 9.394116], [1.900482, 3.409526, 7.000932], [2.871183, 1.70602, 10.49937], [2.33135, 12.790714, 8.98855], [3.837706, -0.000117, 10.099619], [1.439276, 0.846895, 12.496047], [1.435136, 0.852276, 9.396446], [3.765012, 13.641243, 7.000913], [7.599622, 13.639849, 10.500128], [7.136304, 11.082936, 8.987682], [0.89776, 11.935981, 10.099419], [6.168744, 12.796248, 12.497917], [6.168228, 12.788688, 9.394182], [0.897072, 11.936356, 7.001055], [0.299813, 0.444616, 15.870659], [2.219065, 2.17945, 15.973647], [2.209924, 2.712379, 18.440853], [0.292706, 4.437928, 18.354798], [0.286175, 4.996893, 15.884041], [2.198534, 6.738971, 16.0048], [2.186884, 7.264273, 18.465338], [0.266666, 8.988045, 18.379301], [0.248902, 9.52874, 15.902116], [2.161664, 11.269125, 15.989024], [2.159505, 11.808444, 18.450588], [0.241893, 13.534666, 18.345038], [4.1366, 0.450511, 15.848761], [6.061318, 2.178513, 15.967039], [6.045515, 2.715205, 18.436282], [4.127444, 4.438836, 18.327752], [4.112516, 5.002346, 15.859464], [6.043087, 6.721271, 15.987861], [6.022147, 7.264305, 18.455285], [4.106076, 8.98861, 18.337023], [4.084495, 9.541694, 15.864501], [6.008075, 11.264388, 15.974868], [5.995858, 11.809881, 18.441638], [4.078193, 13.535101, 18.32191]]}}, "notes_on_the_results": {"warnings": ["Whatever its alignment is said to be, the junction has next to no gap, by HSE06's or r²SCAN's edges or at the k-points of the strained stack. Electrons can then cross between the sheets, which the stack's coarse k-mesh counts badly, so the dipole, the barriers and the type of alignment are unreliable."]}, "run_times": ["r²SCAN+rVV10 relaxation of a free sheet in VASP, on 10×8 k-points (6 atoms): 735 s on 16 vCPUs (AMD EPYC).", "r²SCAN and HSE06 bands of a free sheet in VASP, on 14×12 k-points (6 atoms): 1,091 s on 16 vCPUs (Intel Xeon).", "r²SCAN bands of a free sheet with spin–orbit coupling in VASP, on 28×24 k-points (6 atoms): 1,035 s on 16 vCPUs (AMD EPYC).", "r²SCAN+rVV10 relaxation of a free sheet in VASP, on 8×8 k-points (4 atoms): 1,366 s on 16 vCPUs (AMD EPYC).", "r²SCAN and HSE06 bands of a free sheet in VASP, on 12×10 k-points (4 atoms): 320 s on 16 vCPUs (AMD EPYC).", "r²SCAN bands of a free sheet with spin–orbit coupling in VASP, on 36×30 k-points (4 atoms): 1,749 s on 16 vCPUs (AMD EPYC).", "r²SCAN+rVV10 search for the stack's spacing in VASP, on 3×2 k-points (72 atoms): 1,342 s on 60 vCPUs (Intel Xeon).", "r²SCAN+rVV10 relaxation of the stack in VASP, on 3×2 k-points, 2 runs (72 atoms): 733 to 848 s each on 60 vCPUs (AMD EPYC, Intel Xeon).", "r²SCAN+rVV10 energy and dipole of the stack in VASP, on 3×2 k-points (72 atoms): 385 s on 60 vCPUs (AMD EPYC).", "r²SCAN+rVV10 energy and dipole of the stack's lower sheet in VASP, on 3×2 k-points (48 atoms): 332 s on 60 vCPUs (Intel Xeon).", "r²SCAN+rVV10 energy and dipole of the stack's upper sheet in VASP, on 3×2 k-points (24 atoms): 258 s on 60 vCPUs (AMD EPYC)."]}